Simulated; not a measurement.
{"formula": "Mg3HgTe4", "space_group": "P-43m", "property": "point defect", "of": {"defect": "Ni on Mg's site"}, "method": {"name": "r²SCAN+rVV10 supercell at one k-point, searched from several starting structures in PBEsol, corrected for its size, and set against HSE06's band edges", "program": "VASP 6.6.1, with our DFT code for the band edges and the permittivity, and pydefect 0.10.1 for the correction", "known_error": "Twenty-nine levels of Ti to Cu, nearly all in tetrahedral semiconductors, were 0.2 eV from measured ones on average, but both in gaps of over 3.5 eV were 0.8 too high; formation energies were 0.5 eV off for Schottky and Frenkel pairs, nearly all in halides, and a like calculation of neutral oxygen vacancies was 0.8 eV off."}, "notes": ["Charges from +4 to −2 were calculated, in a supercell of 48 atoms whose images lie 11.2 Å apart. There, at one mean-value k-point, away from Γ, VASP relaxed 31 defect structures with PBEsol, and then, with r²SCAN+rVV10, the best at each charge that the defect held. A relaxation stops, often at its first step in the second functional, once it is predicted to gain under 4 meV more in the first or 8 meV in the second, and that gain is counted. One that runs out of steps may have up to 50 meV left. The size correction (after Kumagai and Oba) uses a static permittivity of 10.0.", "Where Ni has a partly filled d or f shell, its levels are less sure, since r²SCAN misplaces such a shell.", "An electron that might trap itself beside it wasn't sought. Only the nearest neighbours are listed, so longer bonds may be left out.", "The remaining notes are on the crystal's structure and ground state.", "The gap in r²SCAN+rVV10 is typically 20 to 30% too narrow, by our tests.", "With spin–orbit coupling a gap in r²SCAN+rVV10 is usually too narrow, so it needn't be nearer the real one than the gap without."], "caution": "Some of these results are doubtful; see the notes after them.", "values": {"host_band_gap_eV": 1.99, "stable_charges": [1, 0, -1], "transition_levels": [{"charges": "+1/0", "above_valence_band_eV": 0.27, "below_conduction_band_eV": 1.71}, {"charges": "0/-1", "above_valence_band_eV": 1.55, "below_conduction_band_eV": 0.43}], "formation_energy_with_fermi_level_at_valence_band_top_eV": {"+3": 1.13, "+2": 0.97, "+1": 0.63, "0": 0.91, "-1": 2.46, "-2": 4.95}, "formation_energy_with_fermi_level_in_mid_gap_eV": 0.91, "growth_for_these_energies": {"favours_the_defect": "most", "chemical_potentials_from_elements_at_0_K_eV": {"Ni": -0.11, "Mg": -1.74}, "in_equilibrium_with": ["the phases into which the crystal would decompose, in its place", "elemental Hg", "solid HgTe from the Materials Project", "solid MgTe from the Materials Project", "solid Ni₃Te₄ (structure by analogy)"]}, "unpaired_electrons": {"+1": 3, "0": 2, "-1": 1}, "capture_of_a_carrier": {"charge_before": -1, "captures": "hole", "zero_phonon_line_eV": 1.55, "relaxation_energy_eV": 0.22, "mean_phonon_energy_meV": 18, "huang_rhys_factor": 12.3, "classical_barrier_to_nonradiative_capture_eV": 2.02, "emission_peak_if_radiative_eV": 1.33, "emission_width_at_300_K_eV": 0.26}}, "structure": {"cell": {"a": 6.459}, "sites": [["Mg", "3c", 0, 0.5, 0.5], ["Hg", "1a", 0, 0, 0], ["Te", "4e", 0.2538, 0.2538, 0.2538]], "relaxed_in": "r²SCAN+rVV10", "starting_structure": "a calculated one, made by putting other elements into a structure from the Materials Project or the Crystallography Open Database and relaxing it with the learned potential PET-OMat"}, "ground_state": {"method": "r²SCAN+rVV10", "program": "our DFT code", "energy_above_hull_meV_per_atom": 10, "magnetic_order": "none"}, "notes_on_the_results": {"notes": ["Aligned by the mean electrostatic potential, HSE06's valence-band top lies 0.25 eV below r²SCAN+rVV10's, and its conduction-band bottom 0.18 eV above r²SCAN+rVV10's, whose gap is 1.55 eV with the supercell's settings. These values leave out spin–orbit coupling, which narrows the ground state's gap by 0.24 eV. Unless it is said below, a deep level stays put while those edges move, so its depth changes by that edge's shift.", "At a charge of 0, with two unpaired electrons and 80% of the atoms' spin on one Ni, it has 4 Te at 2.57 to 2.60 Å, where Mg had 4 Te at 2.78 Å. At a charge of −1, with one unpaired electron and 92% of the atoms' spin on one Ni, it has 4 Te at 2.56 Å, where Mg had 4 Te at 2.78 Å. At a charge of +1, with three unpaired electrons and 60% of the atoms' spin on one Ni, it has 4 Te at 2.55 Å, where Mg had 4 Te at 2.78 Å.", "These energies put the crystal 10 meV per atom above its competing phases of other formulas, which is within the functional's error, so it is taken as level with them, which narrows the chemical potentials' range or fixes them.", "At a charge of −1 the defect can capture a hole from the valence-band top, which frees 1.55 eV. The atoms then move, by 3.5 amu^½ Å in mass-weighted distance, and give 0.22 eV to phonons, so the emission peaks at 1.33 eV. Of that relaxation, 0.09 eV is the correction for the cell's size, mostly for the ions' polarisation beyond it. The motion and its forces are only those within the cell. By the forces that set off that motion, the phonons' mean energy is 18 meV, and so the Huang–Rhys factor is 12. That makes the band 0.15 eV wide at half its height in the cold, and 0.26 eV at 300 K. The two states' parabolas cross 2.0 eV up, which is the classical barrier to capture without light. Any error in HSE06's gap passes into these energies. Stiff modes rule the phonons' mean energy, so the Huang–Rhys factor is a lower bound. This isn't the light of a transition within Ni's own d or f shells, which wasn't calculated. In our tests in GaN, this method's emission peaks were 0.15 to 0.9 eV too low.", "With the Fermi level at the valence-band top, the formation energy is 1.80 eV at a charge of +4. By these runs that charge is never stable, and in a larger cell the defect may not keep it."]}, "run_times": {"this_property": ["Our DFT code, r²SCAN single point, 2 runs (8 atoms): 6 s (128 k-points) and 9 s (32 k-points) on 4 vCPUs (AMD EPYC).", "Our DFT code, r²SCAN single point with band energies, 3 runs (8 atoms): from 5 s (32 k-points, bands at 4 k-points) to 6 s (5×5×5 k-mesh, bands at 4 k-points) on 4 vCPUs, summing to 17 s.", "Our DFT code, HSE06 single point (8 atoms, 32 k-points): 12 s on 16 vCPUs (AMD EPYC).", "Our DFT code, r²SCAN DFPT Γ-point phonons, permittivity and Born charges with their ground state (8 atoms, 54 k-points, further k-points of its own for the field's response): 3.1 min on 4 vCPUs (Intel Xeon Platinum 8488C).", "pydefect, finite-size charge corrections, 34 runs: 2 to 3 s each on 4 vCPUs (AMD EPYC), summing to 90 s.", "Its runs, timed or not, include those on the perfect crystal, and any on an element, but not those behind its hull of competing phases."]}}